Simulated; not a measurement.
{"material": "CuPd(110) on Si₃N₄(10−10) (β-silicon nitride structure)", "family": "metal films on covalent crystals", "design": {"metal": "CuPd(110)", "substrate": "Si3N4(10-10)"}, "interface": "CuPd(110) on Si₃N₄(10−10) (β-silicon nitride structure)", "metal_structure": "caesium chloride", "model": "A clean film on a clean face, at 0 K. It is strained to a common cell with at least six of its atoms to a layer, and never to a smaller one or a multiple of that, even where the two lattices match, so it usually meets the face at many different sites. The work of adhesion is the work to part them, or twice the metal's surface energy if that is less. The contact angle follows from it by the Young–Dupré equation.", "method": "r²SCAN+rVV10 with PAW at 450 eV, in the DFT code. The learned potential PET-MAD searched for the face's reconstruction and the film's placing, and DFT relaxed the lowest that it found, with the ceramic's lower half held and the film's outer layers rigid. There is no dipole correction. Each material's crystal and surface energy, and an insulator's band edges, were calculated once beforehand, and aren't among this design's timed runs.", "check_against_measurements": {"summary": "This method failed its check. The work of adhesion was compared with published wetting, mostly read at second hand. Nearly all is of liquid drops, whose works were divided by 0.78, the median ratio of the liquids' measured tensions to the calculated surface energies. On 27 pairs, changes were 0.65 J/m² off, where 0.45 was allowed and predicting none gives 0.61, and the values were 0.7 J/m² too high on average, perhaps because the measured faces were oxidised. Changes of metal on one crystal were 0.44 off, against 0.70, and changes of crystal 0.92, against 0.36. The angle was not scored, and the height and the barrier are unchecked. Only six of the listed crystals were compared, and no film of Sb, Bi or a compound.", "properties": {}}, "warnings": ["The film is perfectly ordered, and none of its elements is let gather at a face. Its contact angle is only formal."], "work_of_adhesion_J_per_m2": 2.49, "work_to_part_J_per_m2": 2.49, "work_to_part_before_sides_relax_J_per_m2": 3.51, "work_to_part_by_PET_MAD_J_per_m2": 2.02, "given_back_as_sides_relax_J_per_m2": {"film": 0.17, "ceramic": 0.85}, "contact_angle_degrees": 74, "metal_surface_energy_J_per_m2": 1.95, "ceramic_surface_energy_mean_of_both_faces_J_per_m2": 2.86, "first_layer_above_highest_ceramic_atom_angstrom": 1.82, "first_layer_to_nearest_ceramic_atom": {"Cu–Si": {"least_angstrom": 2.36, "mean_angstrom": 2.71, "film_atoms": 9, "film_atoms_near_the_least": 5, "near_means_within_angstrom": 0.35}, "Cu–N": {"least_angstrom": 1.95, "mean_angstrom": 2.44, "film_atoms": 9, "film_atoms_near_the_least": 3, "near_means_within_angstrom": 0.35}, "Pd–Si": {"least_angstrom": 2.3, "mean_angstrom": 2.73, "film_atoms": 9, "film_atoms_near_the_least": 6, "near_means_within_angstrom": 0.35}, "Pd–N": {"least_angstrom": 2.14, "mean_angstrom": 2.52, "film_atoms": 9, "film_atoms_near_the_least": 4, "near_means_within_angstrom": 0.35}}, "in_the_top_angstrom_of_a_cell_of_the_bare_face": "3 N and 3 Si", "area_angstrom2": 110.3, "film_principal_strains": [0.0454, -0.0578], "angle_as_laid_between_film_shortest_in_plane_bond_and_face_shortest_repeat_degrees": 0.0, "k_mesh": [4, 2, 1], "electron_barrier_with_HSE06_edges_eV": 3.83, "ceramic_HSE06_gap_on_its_mesh_eV": 5.77, "barrier_range_over_the_middle_atoms_eV": 0.98, "barrier_definition": "The bulk's HSE06 conduction edge, lined up on the electrostatic potential at the slab's middle atoms, less the slab's r²SCAN+rVV10 Fermi level. The range is the span of those atoms' line-ups. That span is between single sites of a thin, relaxed slab, and isn't the mean's error. In 173 test designs the innermost atoms alone moved the mean by at most about 0.25 eV.", "bulk_HSE06_and_r2SCAN_edges_seconds_on_16_CPUs": 40, "crystals": ["CuPd is indexed in Pm-3m, with a = 2.966 Å, as DFT relaxed it. It started from the Crystallography Open Database's entry 9008813, which PET-MAD relaxed first."], "structure_relaxed_by_PET_MAD": {"cell_angstrom": [[-7.595, 0.0, 0.0], [0.0, -14.52, 0.0], [0.0, 0.0, 30.715]], "elements": ["Si", "Si", "Si", "Si", "Si", "N", "N", "N", "N", "N", "N", "N", "N", "N", "N", "N", "N", "N", "N", "N", "Si", "Si", "Si", "Si", "Si", "Si", "Si", "Si", "Si", "Si", "N", "N", "N", "N", "N", "N", "N", "N", "N", "N", "Si", "Si", "Si", "Si", "Si", "Si", "Si", "Si", "Si", "Si", "N", "N", "N", "N", "N", "N", "N", "N", "N", "N", "N", "N", "N", "N", "N", "Si", "Si", "Si", "Si", "Si", "Si", "Si", "Si", "Si", "Si", "N", "N", "N", "N", "N", "N", "N", "N", "N", "N", "N", "N", "N", "N", "N", "Si", "Si", "Si", "Si", "Si", "Si", "Si", "Si", "Si", "Si", "N", "N", "N", "N", "N", "N", "N", "N", "N", "N", "Si", "Si", "Si", "Si", "Si", "Si", "Si", "Si", "Si", "Si", "N", "N", "N", "N", "N", "N", "N", "N", "N", "N", "N", "N", "N", "N", "N", "Si", "Si", "Si", "Si", "Si", "Pd", "Pd", "Pd", "Pd", "Pd", "Pd", "Pd", "Pd", "Pd", "Cu", "Cu", "Cu", "Cu", "Cu", "Cu", "Cu", "Cu", "Cu", "Pd", "Pd", "Pd", "Pd", "Pd", "Pd", "Pd", "Pd", "Pd", "Cu", "Cu", "Cu", "Cu", "Cu", "Cu", "Cu", "Cu", "Cu", "Pd", "Pd", "Pd", "Pd", "Pd", "Pd", "Pd", "Pd", "Pd", "Cu", "Cu", "Cu", "Cu", "Cu", "Cu", "Cu", "Cu", "Cu", "Pd", "Pd", "Pd", "Pd", "Pd", "Pd", "Pd", "Pd", "Pd", "Cu", "Cu", "Cu", "Cu", "Cu", "Cu", "Cu", "Cu", "Cu"], "positions_angstrom": [[-6.897, -10.89, 6.013], [-6.897, -7.986, 6.013], [-6.897, -5.082, 6.013], [-6.897, -2.178, 6.013], [-6.897, -13.794, 6.013], [-3.353, -9.439, 5.623], [-3.353, -6.535, 5.623], [-3.353, -3.631, 5.623], [-3.353, -0.727, 5.623], [-3.353, -12.343, 5.623], [-6.223, -9.438, 5.5], [-6.223, -6.534, 5.5], [-6.223, -3.63, 5.5], [-6.223, -0.726, 5.5], [-6.223, -12.342, 5.5], [-0.947, -10.89, 6.26], [-0.947, -7.986, 6.26], [-0.947, -5.082, 6.26], [-0.947, -2.178, 6.26], [-0.947, -13.794, 6.26], [-1.952, -9.438, 6.452], [-1.952, -6.534, 6.452], [-1.952, -3.63, 6.452], [-1.952, -0.726, 6.452], [-1.952, -12.342, 6.452], [-4.714, -9.438, 6.474], [-4.714, -6.534, 6.474], [-4.714, -3.63, 6.474], [-4.714, -0.726, 6.474], [-4.714, -12.342, 6.474], [-5.263, -10.89, 7.446], [-5.263, -7.986, 7.446], [-5.263, -5.082, 7.446], [-5.263, -2.178, 7.446], [-5.263, -13.794, 7.446], [-2.349, -9.438, 8.165], [-2.349, -6.534, 8.165], [-2.349, -3.63, 8.165], [-2.349, -0.726, 8.165], [-2.349, -12.342, 8.165], [-2.426, -10.89, 9.063], [-2.426, -7.986, 9.063], [-2.426, -5.082, 9.063], [-2.426, -2.178, 9.063], [-2.426, -13.794, 9.063], [-5.419, -10.89, 9.233], [-5.419, -7.986, 9.233], [-5.419, -5.082, 9.233], [-5.419, -2.178, 9.233], [-5.419, -13.794, 9.233], [-6.279, -9.438, 9.655], [-6.279, -6.534, 9.655], [-6.279, -3.63, 9.655], [-6.279, -0.726, 9.655], [-6.279, -12.342, 9.655], [-1.037, -10.89, 10.09], [-1.037, -7.986, 10.09], [-1.037, -5.082, 10.09], [-1.037, -2.178, 10.09], [-1.037, -13.794, 10.09], [-3.875, -10.89, 10.01], [-3.875, -7.986, 10.01], [-3.875, -5.082, 10.01], [-3.875, -2.178, 10.01], [-3.875, -13.794, 10.01], [-0.212, -9.438, 10.495], [-0.212, -6.534, 10.495], [-0.212, -3.63, 10.495], [-0.212, -0.726, 10.495], [-0.212, -12.342, 10.495], [-3.634, -10.89, 11.734], [-3.635, -7.986, 11.736], [-3.634, -5.083, 11.736], [-3.635, -2.178, 11.735], [-3.635, -13.793, 11.733], [-7.608, -9.436, 12.208], [-7.608, -6.532, 12.21], [-7.605, -3.626, 12.215], [-7.607, -0.723, 12.21], [-7.609, -12.341, 12.209], [-2.814, -9.438, 12.225], [-2.814, -6.534, 12.228], [-2.815, -3.63, 12.229], [-2.815, -0.725, 12.222], [-2.814, -12.342, 12.224], [-5.209, -10.89, 12.423], [-5.208, -7.983, 12.434], [-5.206, -5.081, 12.437], [-5.206, -2.178, 12.437], [-5.208, -13.794, 12.427], [-6.033, -9.439, 12.894], [-6.036, -6.532, 12.899], [-6.03, -3.63, 12.903], [-6.032, -0.723, 12.895], [-6.032, -12.34, 12.891], [-1.401, -9.442, 13.257], [-1.401, -6.54, 13.26], [-1.401, -3.629, 13.258], [-1.403, -0.72, 13.251], [-1.402, -12.342, 13.257], [-1.435, -10.893, 14.22], [-1.433, -7.993, 14.22], [-1.424, -5.081, 14.22], [-1.435, -2.17, 14.216], [-1.437, -13.795, 14.218], [-6.22, -9.444, 14.595], [-6.235, -6.527, 14.606], [-6.198, -3.629, 14.617], [-6.215, -0.721, 14.604], [-6.212, -12.342, 14.594], [-6.235, -10.893, 15.553], [-6.244, -7.992, 15.551], [-6.196, -5.089, 15.563], [-6.21, -2.165, 15.55], [-6.25, -13.783, 15.556], [-1.444, -10.89, 15.976], [-1.448, -7.998, 15.978], [-1.455, -5.087, 15.969], [-1.469, -2.159, 15.961], [-1.442, -13.786, 15.973], [-2.319, -9.452, 16.464], [-2.302, -6.537, 16.422], [-2.3, -3.62, 16.429], [-2.313, -0.711, 16.464], [-2.309, -12.344, 16.446], [-4.694, -10.904, 16.373], [-4.685, -7.981, 16.318], [-4.668, -5.09, 16.407], [-4.695, -2.169, 16.415], [-4.71, -13.789, 16.387], [0.089, -10.884, 16.65], [0.087, -7.99, 16.657], [0.103, -5.068, 16.678], [0.088, -2.156, 16.657], [0.084, -13.78, 16.659], [-3.978, -9.433, 16.919], [-3.935, -6.568, 16.965], [-3.932, -3.619, 16.988], [-3.958, -0.712, 16.974], [-3.956, -12.344, 16.947], [-12.427, -4.408, 19.01], [-7.424, -5.846, 18.885], [-12.485, -9.206, 19.032], [-10.194, -7.547, 18.897], [-7.43, -10.839, 18.769], [-12.424, -14.054, 18.91], [-10.05, -12.42, 18.864], [-7.44, -15.851, 18.874], [-10.004, -2.827, 18.899], [-7.313, -3.593, 17.941], [-9.926, -5.198, 19.101], [-7.479, -8.328, 18.587], [-12.636, -6.794, 19.06], [-9.913, -9.973, 18.807], [-7.428, -13.355, 18.579], [-12.573, -11.617, 19.011], [-9.902, -14.9, 18.843], [-12.516, -16.494, 18.912], [-6.216, -2.868, 20.95], [-8.613, -4.312, 21.017], [-6.312, -7.71, 20.99], [-11.267, -5.985, 21.1], [-8.678, -9.165, 20.901], [-6.265, -12.556, 20.955], [-11.192, -10.808, 21.008], [-8.67, -14.008, 20.912], [-11.236, -15.648, 20.984], [-6.183, -5.292, 21.051], [-8.743, -6.738, 20.956], [-6.225, -10.144, 21.006], [-11.233, -8.393, 21.081], [-8.691, -11.582, 20.956], [-6.197, -14.969, 20.963], [-11.234, -13.224, 21.031], [-8.733, -16.419, 21.009], [-11.196, -3.55, 21.058], [-12.508, -4.394, 23.118], [-7.445, -6.007, 23.118], [-12.508, -9.234, 23.118], [-9.977, -7.62, 23.118], [-7.445, -10.847, 23.118], [-12.508, -14.074, 23.118], [-9.977, -12.46, 23.118], [-7.445, -15.687, 23.118], [-9.977, -2.78, 23.118], [-7.445, -3.587, 23.118], [-9.976, -5.2, 23.118], [-7.445, -8.427, 23.118], [-12.508, -6.814, 23.118], [-9.976, -10.04, 23.118], [-7.445, -13.267, 23.118], [-12.508, -11.654, 23.118], [-9.976, -14.88, 23.118], [-12.508, -16.494, 23.118], [-6.179, -2.78, 25.215], [-8.711, -4.394, 25.215], [-6.179, -7.62, 25.215], [-11.242, -6.007, 25.215], [-8.711, -9.234, 25.215], [-6.179, -12.46, 25.215], [-11.242, -10.847, 25.215], [-8.711, -14.074, 25.215], [-11.242, -15.687, 25.215], [-6.179, -5.2, 25.215], [-8.711, -6.814, 25.215], [-6.179, -10.04, 25.215], [-11.242, -8.427, 25.215], [-8.711, -11.654, 25.215], [-6.179, -14.88, 25.215], [-11.242, -13.267, 25.215], [-8.711, -16.494, 25.215], [-11.242, -3.587, 25.215]]}, "structure_relaxed_by_DFT": {"cell_angstrom": [[-7.595, 0.0, 0.0], [0.0, -14.52, 0.0], [0.0, 0.0, 30.715]], "elements": ["Si", "Si", "Si", "Si", "Si", "N", "N", "N", "N", "N", "N", "N", "N", "N", "N", "N", "N", "N", "N", "N", "Si", "Si", "Si", "Si", "Si", "Si", "Si", "Si", "Si", "Si", "N", "N", "N", "N", "N", "N", "N", "N", "N", "N", "Si", "Si", "Si", "Si", "Si", "Si", "Si", "Si", "Si", "Si", "N", "N", "N", "N", "N", "N", "N", "N", "N", "N", "N", "N", "N", "N", "N", "Si", "Si", "Si", "Si", "Si", "Si", "Si", "Si", "Si", "Si", "N", "N", "N", "N", "N", "N", "N", "N", "N", "N", "N", "N", "N", "N", "N", "Si", "Si", "Si", "Si", "Si", "Si", "Si", "Si", "Si", "Si", "N", "N", "N", "N", "N", "N", "N", "N", "N", "N", "Si", "Si", "Si", "Si", "Si", "Si", "Si", "Si", "Si", "Si", "N", "N", "N", "N", "N", "N", "N", "N", "N", "N", "N", "N", "N", "N", "N", "Si", "Si", "Si", "Si", "Si", "Pd", "Pd", "Pd", "Pd", "Pd", "Pd", "Pd", "Pd", "Pd", "Cu", "Cu", "Cu", "Cu", "Cu", "Cu", "Cu", "Cu", "Cu", "Pd", "Pd", "Pd", "Pd", "Pd", "Pd", "Pd", "Pd", "Pd", "Cu", "Cu", "Cu", "Cu", "Cu", "Cu", "Cu", "Cu", "Cu", "Pd", "Pd", "Pd", "Pd", "Pd", "Pd", "Pd", "Pd", "Pd", "Cu", "Cu", "Cu", "Cu", "Cu", "Cu", "Cu", "Cu", "Cu", "Pd", "Pd", "Pd", "Pd", "Pd", "Pd", "Pd", "Pd", "Pd", "Cu", "Cu", "Cu", "Cu", "Cu", "Cu", "Cu", "Cu", "Cu"], "positions_angstrom": [[-6.897, -10.89, 6.013], [-6.897, -7.986, 6.013], [-6.897, -5.082, 6.013], [-6.897, -2.178, 6.013], [-6.897, -13.794, 6.013], [-3.353, -9.439, 5.623], [-3.353, -6.535, 5.623], [-3.353, -3.631, 5.623], [-3.353, -0.727, 5.623], [-3.353, -12.343, 5.623], [-6.223, -9.438, 5.5], [-6.223, -6.534, 5.5], [-6.223, -3.63, 5.5], [-6.223, -0.726, 5.5], [-6.223, -12.342, 5.5], [-0.947, -10.89, 6.26], [-0.947, -7.986, 6.26], [-0.947, -5.082, 6.26], [-0.947, -2.178, 6.26], [-0.947, -13.794, 6.26], [-1.952, -9.438, 6.452], [-1.952, -6.534, 6.452], [-1.952, -3.63, 6.452], [-1.952, -0.726, 6.452], [-1.952, -12.342, 6.452], [-4.714, -9.438, 6.474], [-4.714, -6.534, 6.474], [-4.714, -3.63, 6.474], [-4.714, -0.726, 6.474], [-4.714, -12.342, 6.474], [-5.263, -10.89, 7.446], [-5.263, -7.986, 7.446], [-5.263, -5.082, 7.446], [-5.263, -2.178, 7.446], [-5.263, -13.794, 7.446], [-2.349, -9.438, 8.165], [-2.349, -6.534, 8.165], [-2.349, -3.63, 8.165], [-2.349, -0.726, 8.165], [-2.349, -12.342, 8.165], [-2.426, -10.89, 9.063], [-2.426, -7.986, 9.063], [-2.426, -5.082, 9.063], [-2.426, -2.178, 9.063], [-2.426, -13.794, 9.063], [-5.419, -10.89, 9.233], [-5.419, -7.986, 9.233], [-5.419, -5.082, 9.233], [-5.419, -2.178, 9.233], [-5.419, -13.794, 9.233], [-6.279, -9.438, 9.655], [-6.279, -6.534, 9.655], [-6.279, -3.63, 9.655], [-6.279, -0.726, 9.655], [-6.279, -12.342, 9.655], [-1.037, -10.89, 10.09], [-1.037, -7.986, 10.09], [-1.037, -5.082, 10.09], [-1.037, -2.178, 10.09], [-1.037, -13.794, 10.09], [-3.875, -10.89, 10.01], [-3.875, -7.986, 10.01], [-3.875, -5.082, 10.01], [-3.875, -2.178, 10.01], [-3.875, -13.794, 10.01], [-0.212, -9.438, 10.495], [-0.212, -6.534, 10.495], [-0.212, -3.63, 10.495], [-0.212, -0.726, 10.495], [-0.212, -12.342, 10.495], [-3.631, -10.884, 11.733], [-3.631, -7.981, 11.734], [-3.629, -5.078, 11.733], [-3.629, -2.172, 11.732], [-3.63, -13.787, 11.731], [-7.602, -9.434, 12.207], [-7.602, -6.529, 12.208], [-7.598, -3.624, 12.21], [-7.601, -0.722, 12.206], [-7.603, -12.339, 12.207], [-2.809, -9.433, 12.22], [-2.806, -6.528, 12.219], [-2.805, -3.624, 12.22], [-2.808, -0.72, 12.217], [-2.809, -12.336, 12.22], [-5.208, -10.882, 12.415], [-5.207, -7.975, 12.424], [-5.203, -5.074, 12.426], [-5.204, -2.171, 12.426], [-5.206, -13.787, 12.417], [-6.028, -9.431, 12.894], [-6.03, -6.525, 12.896], [-6.024, -3.624, 12.897], [-6.026, -0.716, 12.889], [-6.027, -12.333, 12.892], [-1.396, -9.435, 13.25], [-1.396, -6.534, 13.251], [-1.393, -3.621, 13.248], [-1.396, -0.712, 13.243], [-1.396, -12.333, 13.249], [-1.431, -10.885, 14.208], [-1.428, -7.985, 14.207], [-1.414, -5.074, 14.206], [-1.422, -2.163, 14.202], [-1.428, -13.787, 14.204], [-6.212, -9.43, 14.593], [-6.228, -6.515, 14.601], [-6.196, -3.621, 14.609], [-6.211, -0.712, 14.594], [-6.208, -12.334, 14.591], [-6.236, -10.881, 15.557], [-6.235, -7.978, 15.553], [-6.19, -5.079, 15.561], [-6.198, -2.156, 15.541], [-6.244, -13.777, 15.554], [-1.449, -10.883, 15.965], [-1.457, -7.985, 15.964], [-1.46, -5.08, 15.951], [-1.467, -2.148, 15.946], [-1.452, -13.781, 15.958], [-2.325, -9.441, 16.431], [-2.313, -6.522, 16.389], [-2.296, -3.611, 16.403], [-2.318, -0.705, 16.425], [-2.319, -12.338, 16.41], [-4.693, -10.891, 16.367], [-4.685, -7.963, 16.327], [-4.665, -5.073, 16.4], [-4.687, -2.163, 16.395], [-4.705, -13.787, 16.379], [0.081, -10.878, 16.639], [0.079, -7.976, 16.643], [0.099, -5.05, 16.676], [0.094, -2.155, 16.647], [0.078, -13.783, 16.645], [-3.974, -9.419, 16.929], [-3.932, -6.548, 16.995], [-3.924, -3.601, 16.996], [-3.952, -0.713, 16.992], [-3.958, -12.337, 16.954], [-12.47, -4.424, 18.956], [-7.455, -5.834, 18.849], [-12.518, -9.23, 19.018], [-10.216, -7.572, 18.889], [-7.439, -10.823, 18.775], [-12.443, -14.068, 18.891], [-10.046, -12.428, 18.84], [-7.443, -15.817, 18.837], [-10.018, -2.835, 18.859], [-7.33, -3.574, 17.968], [-9.97, -5.218, 19.037], [-7.47, -8.302, 18.561], [-12.666, -6.812, 19.04], [-9.941, -9.987, 18.813], [-7.439, -13.337, 18.552], [-12.571, -11.632, 18.988], [-9.928, -14.914, 18.862], [-12.507, -16.501, 18.943], [-6.25, -2.883, 20.896], [-8.654, -4.323, 20.956], [-6.326, -7.724, 20.938], [-11.273, -5.988, 21.039], [-8.686, -9.169, 20.861], [-6.272, -12.578, 20.899], [-11.195, -10.823, 20.961], [-8.667, -14.017, 20.877], [-11.233, -15.652, 20.964], [-6.197, -5.302, 21.01], [-8.748, -6.742, 20.919], [-6.229, -10.166, 20.988], [-11.25, -8.404, 21.032], [-8.697, -11.591, 20.933], [-6.194, -14.994, 20.938], [-11.233, -13.235, 20.973], [-8.737, -16.428, 20.966], [-11.24, -3.552, 20.988], [-12.521, -4.397, 23.055], [-7.458, -6.011, 23.055], [-12.521, -9.237, 23.055], [-9.989, -7.624, 23.055], [-7.458, -10.851, 23.055], [-12.521, -14.077, 23.055], [-9.989, -12.464, 23.055], [-7.458, -15.691, 23.055], [-9.989, -2.784, 23.055], [-7.458, -3.591, 23.055], [-9.989, -5.204, 23.055], [-7.458, -8.431, 23.055], [-12.521, -6.817, 23.055], [-9.989, -10.044, 23.055], [-7.458, -13.271, 23.055], [-12.521, -11.657, 23.055], [-9.989, -14.884, 23.055], [-12.521, -16.497, 23.055], [-6.192, -2.784, 25.152], [-8.724, -4.397, 25.152], [-6.192, -7.624, 25.152], [-11.255, -6.011, 25.152], [-8.724, -9.237, 25.152], [-6.192, -12.464, 25.152], [-11.255, -10.851, 25.152], [-8.724, -14.077, 25.152], [-11.255, -15.691, 25.152], [-6.192, -5.204, 25.152], [-8.724, -6.817, 25.152], [-6.192, -10.044, 25.152], [-11.255, -8.431, 25.152], [-8.724, -11.657, 25.152], [-6.192, -14.884, 25.152], [-11.255, -13.271, 25.152], [-8.724, -16.497, 25.152], [-11.255, -3.591, 25.152]]}, "notes_on_the_results": {"warnings": ["The ceramic's top, from which the height is taken, is at its highest Si, and 0.30 Å above the bare face's. Of the atoms in its outer 1 Å, 9 of 14 Si have risen by 0.12 to 0.90 Å, 5 of 15 N have risen by 0.24 to 0.42 Å, 4 of 14 Si have sunk by 0.16 to 0.18 Å and 5 of 15 N have sunk by 0.29 to 0.37 Å. The rest have kept their heights within 0.1 Å."]}, "run_times": ["search of a film's placings with PET-MAD (212 atoms): 229 s on 16 vCPUs (Intel Xeon).", "r²SCAN+rVV10 relaxation of a slab, 6 runs (72 to 212 atoms): 116 to 2,014 s each on 16 vCPUs (AMD EPYC, Intel Xeon).", "r²SCAN+rVV10 levels of a slab (212 atoms): 524 s on 16 vCPUs (Intel Xeon)."]}